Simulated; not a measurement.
{"property": "core-level binding energies and their shifts (XPS)", "surface": "amorphous HfO₂ with 6.7 OH per nm²", "species": "SiHMe3 (trimethylsilane), adsorbed whole. 1 of its H is bonded to 1 Hf of the surface.", "structure_from": "r²SCAN+rVV10 in our DFT code relaxed it, after a search with a learned potential. It's the lowest structure found in which the adsorbate stays whole, and its reactions, which may lead lower, weren't searched for. In that functional it lies at -0.75 eV from the clean slab and the free adsorbate.", "series": ["Core levels after adsorption of trimethylsilyl compounds, Me3SiX, on amorphous HfO₂ with 6.7 OH per nm², changing the group X", "Core levels after adsorption of the methylsilanes on amorphous HfO₂ with 6.7 OH per nm², changing the number of methyl groups", "Core levels after adsorption of SiHMe3 on hydroxylated amorphous oxides, changing the oxide", "Core levels after adsorption of SiHMe3 on hydroxylated HfO₂, changing its form and face"], "slab": "The slab was cut from a glass that the learned potential PET-MAD-S 1.6 quenched from the melt, and that r²SCAN+rVV10 relaxed to zero stress. Its lower part is held, and carries three split water molecules. That potential placed the water, and annealed the slab, and r²SCAN+rVV10 then chose among several forms. Here its cell has 63 O, 28 Hf, 24 H, Si and 3 C in all, on 1.19 nm², which makes 0.84 of the added species per nm². This is one patch of 1.2 nm² of one glass, whose sites differ from each other and from other patches'.", "definition": "A binding energy is the energy that takes one electron out of that atom's core shell, with the other electrons relaxed and the nuclei held, as in the main line of an X-ray photoelectron spectrum (XPS). It counts from the clean face's vacuum level, with the substrate's own lines held where they are on the clean face, as spectra are aligned in practice. A measured spectrum counts from the sample's Fermi level, and so lies several eV lower, so it's the distances between the lines here, the substrate's included, that compare with one. A shift is this line less the other, so that a positive one is a higher binding energy. Its initial-state part is the change in the depth of the shell's Kohn–Sham level without a hole, and its final-state part is the rest, which is negative where the hole is better screened. Satellites, multiplets and vibrations are left out.", "method": "Plane-wave PAW DFT in VASP 6.6.1, in r²SCAN, HSE06 and PBEsol, all on that one structure, with a cutoff of 450 eV, real-space projectors, Gaussian smearing of 0.05 eV, the Γ point, and the Coulomb kernel cut off across the vacuum. The PAW files are O, Hf_sv_GW, H, Si_GW and C. Each energy is the difference of two self-consistent total energies, with and without the hole (ΔSCF). The hole is spherical and has no spin, and the rest of the core is frozen. The runs have no spin. The electron leaves the slab. Our own classical correction turns the thin slab, with a hole in every cell, into a thick solid with one hole. It treats the hole as a charge in a layered dielectric (after Komsa and Pasquarello, Phys. Rev. Lett. 110, 095505, 2013), whose permittivity is the slab's own answer to a field in r²SCAN. With a hole the bands' fillings are held, with few or no empty bands, so VASP's warnings of too few bands and of their order are expected. The energy is minimised until a step gains under 3 meV, or for at most 16 steps (twice, if those still gain over 30), in PBEsol from the ground state's orbitals, and then in each other functional from the last one's. That aims at the state which grows out of the ground state, though where the hole pulls an empty level down, electrons can drift into it. Charges are Bader's, from critic2, and count the hole's own. They're only a rough guide to a shift, since a hole makes its atom's basin swell, and the border between two atoms of one element moves easily. So a species' gain of Bader electrons overstates what the hole draws from the slab, most of all where its atom is bonded to the surface. A bond here is a distance within about 0.4 Å of the sum of two covalent radii.", "scale": "The calculation gives only differences, so each functional is made to match one measured line of each element, which no shift depends on: Si 2p3/2 at 107.1 eV in SiH4 gas (our estimate from the 107.3 eV that Ozaki et al., 2016 give for Si 2p, which we take for the doublet's centre); C 1s at 290.84 eV in CH4 gas (as given by Wang and Chong, 2025); Hf 4f7/2 at 14.2 eV from the Fermi level in hafnium (as given by the X-Ray Data Booklet), with HSE06 made to match r²SCAN on HfCl4 gas instead; O 1s at 539.9 eV in H2O gas (as given by Ozaki et al., 2016). ", "known_errors": "Our lab check was on OH, water and small molecules on oxides, half of them on TiO₂. r²SCAN missed 14 measured shifts between two lines of one element in one sample by 0.30 eV on average, or 11% of their mean size (HSE06 by 0.31 eV and PBEsol by 0.29 eV), and by 1.1 at most, and had the right sign in 14 of the 14 of 0.2 eV or more. It missed 4 distances between lines of unlike elements by 0.34 eV on average, or 0.16% (HSE06 by 0.26 eV and PBEsol by 0.53 eV), and by 0.5 at most. That met our own marks. It had no case like this one, with such a species on this sort of substrate, so these values' errors may be larger. A transition metal's own line in a compound is less sure: r²SCAN missed 6 measured shifts of Ti, Cr, Fe and Co between gases by 0.45 eV on average, or 18% (HSE06 by 0.30 eV). The scale of Hf is set in a metallic crystal, and carries over to other materials less well. On such scales r²SCAN's binding energies of gases were off from measurements by -0.1 to +0.1 eV for Sn, -1.2 to -0.3 eV for Ti, -1.1 to -0.3 eV for Cr, +0.3 to +0.4 eV for Fe and +0.2 to +0.9 eV for Co (at most 0.3%), and no other element was tested. A distance between such a line and another element's has that error too, and shifts between like compounds should be surer. On the molecules by which we chose the PAW files, r²SCAN's shifts differed on average from those of all-electron PySCF, whose whole core relaxes, by 0.18 eV for Si (7%; 6 molecules; 0.11 eV in the final-state part alone), 0.05 eV for C (1%; 10 molecules; 0.03 eV in the final-state part alone), 0.04 eV for Hf (2%; 3 molecules; 0.25 eV in the final-state part alone) and 0.03 eV for O (2%; 8 molecules; 0.05 eV in the final-state part alone). In tests on a few insulators and semiconductors, a line moved by 0.03 eV on average and 0.16 at most with the holes twice as far apart, at the same coverage (21 holes, in PBEsol); by 0.03 eV on average and 0.10 at most with a thicker slab (9 holes, in PBEsol); by 0.01 eV on average and 0.08 at most with a finer k-mesh (15 holes, in PBEsol); by 0.03 eV on average and 0.13 at most with a cutoff of 600 eV and exact projectors (9 holes, in r²SCAN). Between our thin slabs of one compound, the distance of the substrate's own lines from each other varies by up to about 0.4 eV (0.7 in SrTiO₃). No shift of a surface species from a free molecule was checked against measurements, and such a one also has the error of the face's vacuum level. The lines are for this coverage, and include the field of the species in the other cells. In three PBEsol tests outside metals, a quarter of the coverage moved a line by 0.14 to 0.37 eV, or 14 to 27% of the species' change to the vacuum level. A line also depends on its structure: bonds 0.02 Å shorter moved one molecule's Hf 4f by 0.22 eV.", "substrate": {"about": "Its own lines are of a hole on one atom near the clean slab's middle, which is only 6 Å under its outermost atoms, moved by their initial-state shifts to the mean of that element's atoms there.", "binding_energy_eV": {"Hf 4f7/2": {"r²SCAN": 20.53, "HSE06": 20.5, "PBEsol": 20.19}, "O 1s": {"r²SCAN": 534.35, "HSE06": 534.35, "PBEsol": 534.51}}, "standard_deviation_of_those_atoms'_levels_in_r²SCAN_eV": {"Hf": 0.2, "O": 0.3}, "electronic_permittivity_in_the_slab's_middle_in_r²SCAN": 4.4, "change_of_the_vacuum_level_from_the_clean_face's_in_r²SCAN_eV": -0.3}, "lines": [{"line": "Si 2p3/2", "atom": "Si1", "which_is": "Si in SiHMe3, bonded to H and 3 C", "atoms_like_it_with_itself": 1, "bond_lengths_ang": {"H": [1.5], "C": [1.86, 1.86, 1.87]}, "height_over_the_clean_face's_outermost_heavy_atom_ang": -0.2, "binding_energy_eV": {"r²SCAN": 105.39, "HSE06": 105.45, "PBEsol": 105.32}, "shifts": [{"from": "free SiHMe3's Si bonded to H and 3 C", "eV": {"r²SCAN": -0.57, "HSE06": -0.54, "PBEsol": -0.67}, "initial-state_part_in_r²SCAN_eV": 0.63, "final-state_part_in_r²SCAN_eV": -1.2}], "in_r²SCAN": {"bader_charge_without_and_with_the_hole_e": [2.76, 1.81], "species'_gain_of_bader_electrons_with_the_hole": 0.12, "correction_for_the_hole's_images_already_included_eV": 2.85}}, {"line": "C 1s", "atom": "C2", "which_is": "C in SiHMe3, bonded to 3 H and Si", "atoms_like_it_with_itself": 3, "bond_lengths_ang": {"H": [1.09, 1.09, 1.09], "Si": [1.86]}, "height_over_the_clean_face's_outermost_heavy_atom_ang": -0.2, "binding_energy_eV": {"r²SCAN": 289.06, "HSE06": 289.11, "PBEsol": 289.04}, "shifts": [{"from": "free SiHMe3's C bonded to 3 H and Si", "eV": {"r²SCAN": -0.86, "HSE06": -0.83, "PBEsol": -0.95}, "initial-state_part_in_r²SCAN_eV": 0.32, "final-state_part_in_r²SCAN_eV": -1.18}], "in_r²SCAN": {"bader_charge_without_and_with_the_hole_e": [-0.68, -1.41], "species'_gain_of_bader_electrons_with_the_hole": 0.09, "range_of_the_like_atoms'_initial-state_shifts_from_this_one_eV": [-0.15, 0.27], "correction_for_the_hole's_images_already_included_eV": 2.85}}, {"line": "Hf 4f7/2", "atom": "Hf3", "which_is": "surface Hf bonded to 6 O and H", "atoms_like_it_with_itself": 1, "bond_lengths_ang": {"O": [1.97, 2.06, 2.08, 2.12, 2.2, 2.24], "H": [2.23]}, "height_over_the_clean_face's_outermost_heavy_atom_ang": -3.3, "binding_energy_eV": {"r²SCAN": 20.74, "HSE06": 20.72, "PBEsol": 20.37}, "shifts": [{"from": "the substrate's own line", "eV": {"r²SCAN": 0.21, "HSE06": 0.22, "PBEsol": 0.19}, "initial-state_part_in_r²SCAN_eV": 0.17, "final-state_part_in_r²SCAN_eV": 0.04}], "in_r²SCAN": {"bader_charge_without_and_with_the_hole_e": [2.6, 2.73], "correction_for_the_hole's_images_already_included_eV": 2.44}}], "agreement_of_the_functionals": {"shifts_whose_sign_they_agree_on": 3, "shifts_whose_sign_they_disagree_on": 0, "their_mean_span": "0.10 eV, or 18% of the shifts' mean size"}, "clean_face's_top_atoms'_binding_energies_in_r²SCAN_eV": ["Hf bonded to 6 O, 3.3 Å deep: 20.79", "Hf bonded to 7 O, 3.3 Å deep: 20.74"], "structure": {"about": "In Å, with z along the outward normal. The atoms with lines are numbered, and the rest of the species and the slab's nearest atoms follow.", "cell_ang": [[11.045, 0.0, 0.0], [-0.301, 10.819, 0.0], [0.0, 0.0, 25.0]], "atoms": ["Si1 0.00 0.00 0.00", "C2 1.61 0.93 0.02", "Hf3 -1.21 -0.93 -3.07", "H -0.59 0.33 -1.34", "C 0.24 -1.83 0.24", "H -0.61 -2.43 -0.08", "H 0.40 -2.03 1.31", "H 1.13 -2.17 -0.30", "C -1.24 0.70 1.21", "H -2.19 0.17 1.14", "H -1.41 1.77 1.01", "H -0.89 0.61 2.24", "H 1.46 1.99 -0.21", "H 2.12 0.86 0.98", "H 2.29 0.52 -0.74", "O -2.15 -1.43 -4.74", "O -0.28 0.64 -4.02", "O 0.81 -1.38 -2.88", "O -2.68 -1.26 -1.59", "O -2.58 0.79 -3.15", "O -0.89 -3.13 -3.40", "H -3.56 1.75 0.16", "H 3.61 3.07 -0.60", "H -2.81 -2.20 -1.36", "O -2.20 -4.25 -1.28", "O 3.47 0.15 -3.17", "O 4.28 2.51 -1.00", "H -6.33 -1.17 -0.80", "O -4.07 1.74 -0.65", "O 3.19 -3.27 -2.38", "H -3.50 4.11 0.77", "O 2.65 3.97 -2.42", "Hf 1.65 -0.01 -4.27", "H -2.78 -4.77 -0.71", "Hf 3.77 2.26 -3.09", "Hf -1.46 -3.19 -5.50", "Hf -4.22 0.25 -2.17", "Hf -1.66 2.05 -4.64", "Hf 1.32 -3.30 -3.50"]}, "run_times": ["the ground state of a slab in VASP, in PBEsol and then r²SCAN and then HSE06, with its answer to a field (119 atoms): 2,500 s on 16 vCPUs (AMD EPYC).", "a core hole of a slab in VASP, in PBEsol and then r²SCAN and then HSE06, 3 runs (119 atoms): 998 to 1,719 s each on 16 vCPUs (AMD EPYC)."]}